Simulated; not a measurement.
{"formula": "Sr3LaFe2Ta2O12", "space_group": "P1", "property": "band gap", "method": {"name": "HSE06, without phonons or spin–orbit coupling, but for the values that name the coupling", "program": "dft", "known_error": "In our tests on 44 magnetic insulators of 3d metals, HSE06 missed the measured gap, mostly an edge of absorption, by 0.7 eV on average, and was usually too wide."}, "notes": ["Those differ slightly, which adds to the error of any difference between the runs, and can by itself fail a check.", "That is with the moments along c, and is only an estimate, since a magnet's band edges may be other states in the two methods.", "The remaining notes are on the crystal's structure and ground state.", "r²SCAN+U can choose the wrong magnetic order, or give one to a crystal that really has none."], "caution": "The crystal's structure or ground state is in some doubt; see the notes after the results.", "structure": {"cell": {"a": 5.643, "b": 5.644, "c": 8.007, "alpha": 90.42, "beta": 89.85, "gamma": 89.47}, "sites": [["Sr", "1a", 0, 0, 0], ["Sr", "1a", 0.0137, 0.9534, 0.4967], ["Sr", "1a", 0.5029, 0.4524, 0.4963], ["La", "1a", 0.5087, 0.5134, 0.0052], ["Fe", "1a", 0.0069, 0.4782, 0.7491], ["Fe", "1a", 0.5054, 0.9779, 0.2493], ["Ta", "1a", 0.0068, 0.4749, 0.2521], ["Ta", "1a", 0.5039, 0.9794, 0.7462], ["O", "1a", 0.076, 0.4711, 0.9992], ["O", "1a", 0.2079, 0.1919, 0.2724], ["O", "1a", 0.2331, 0.2005, 0.72], ["O", "1a", 0.2822, 0.704, 0.7173], ["O", "1a", 0.2841, 0.6767, 0.2755], ["O", "1a", 0.445, 0.9566, 0.9885], ["O", "1a", 0.5705, 0.9868, 0.5091], ["O", "1a", 0.7229, 0.2527, 0.7885], ["O", "1a", 0.7236, 0.2787, 0.207], ["O", "1a", 0.7716, 0.7463, 0.783], ["O", "1a", 0.7949, 0.7516, 0.2151], ["O", "1a", 0.9488, 0.4806, 0.496]], "relaxed_in": "r²SCAN+U (U = 2.5 eV on Fe)", "starting_structure": "a calculated one from the Materials Project"}, "values": {"band_gap_eV": 1.03, "gap_type": null, "least_direct_gap_eV": null, "band_gap_with_spin_orbit_eV": 1.02, "sizes_of_the_largest_moments_within_atomic_spheres_μB": {"Fe": 4.06}}, "ground_state": {"method": "r²SCAN+U", "program": "dft", "energy_above_hull_meV_per_atom": 5, "band_gap_eV": 0.63, "band_gap_with_spin_orbit_eV": 0.62, "magnetic_order": "antiferromagnetic"}, "notes_on_the_results": {"notes": ["Whether the gap is direct is left open, since the calculated cell, of 40 atoms, is nearly 4 copies of a smaller one, whose bands it folds together.", "The gap with spin–orbit coupling is HSE06's, less the 0.01 eV that the coupling takes from the gap in r²SCAN+U on this structure.", "The remaining notes are on the crystal's structure and ground state.", "The lowest calculated mixture of competing phases rests on the fitted energy of Fe, with which that metal's compounds are usually off by 0.1 eV for each of its atoms, and seldom by over 0.3. Alloys and other metal-rich compounds of Fe are left out in r²SCAN+U, and one of them might lower the mixture."]}, "run_times": {"this_property": ["HSE06 single point with band energies (40 atoms, 18 k-points, bands at 7 k-points, spin-polarised): 3.5 min on 32 vCPUs (AMD EPYC).", "PBEsol+U single point, 2 runs (40 atoms, 8 k-points, spin-polarised): 41 to 76 s each on 4 vCPUs (AMD EPYC).", "PBEsol+U search for the lowest filling of the orbitals (40 atoms, 8 k-points, spin-polarised, light settings): 5.2 min on 4 vCPUs (AMD EPYC).", "HSE06 single point with band energies (40 atoms, 18 k-points, bands at 7 k-points, spin-polarised): 30 min on 32 vCPUs (AMD EPYC).", "Together these used 18 vCPU-hours."]}}